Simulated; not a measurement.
{"material": "Ta(110) on YAlO₃(010) (orthorhombic perovskite structure)", "family": "metal films on oxides and halides", "design": {"metal": "Ta(110)", "substrate": "YAlO3(010)"}, "interface": "Ta(110) on YAlO₃(010) (orthorhombic perovskite structure)", "metal_structure": "bcc", "model": "A clean film on a clean face, at 0 K. It is strained to a common cell with at least six of its atoms to a layer, and never to a smaller one or a multiple of that, even where the two lattices match, so it usually meets the face at many different sites. The work of adhesion is the work to part them, or twice the metal's surface energy if that is less. The contact angle follows from it by the Young–Dupré equation.", "method": "r²SCAN+rVV10 with PAW at 450 eV, in the DFT code. The learned potential PET-MAD searched for the face's reconstruction and the film's placing, and DFT relaxed the lowest that it found, with the ceramic's lower half held and the film's outer layers rigid. There is no dipole correction. The ceramic's surface energy is that of the lowest reconstruction that PET-MAD found in short searches of the face's smallest cell and of larger ones, by r²SCAN+rVV10, with its own PAW datasets and a smooth cutoff centred on 540 eV. It was relaxed on the slab's top, and the underside's share was taken off, so that the value is for a slab with it on both faces. A longer search might lower it. Each material's crystal, the ceramic's surface energy, the metal's and an insulator's band edges were calculated once beforehand, and aren't among this design's timed runs. The crystals and edges are from the DFT code, and a surface energy whose method isn't given above is from the DFT code.", "check_against_measurements": {"summary": "The work of adhesion was compared with published wetting, mostly read at second hand (Harding 1970, Ogino 1973, Li 1992, Gladkikh 2015, and others). Nearly all is of liquid drops, whose works were divided by 0.78, the median ratio of the liquids' measured tensions to the calculated surface energies. On 46 pairs, changes were 0.73 J/m² off, against 0.84 for predicting none, but changes of substrate alone were no better than predicting none, and Fe, Co and Ni on silica came out about 1 J/m² too low. So the least change is supported only for a change of metal. A single contact angle, fitted to all pairs, does better, at 0.60. Pairs that reacted in the laboratory were left out, though some are allowed here, such as Ti on MgO. The angle was not scored, and the height and the barrier are unchecked. Three pairs that were found later, on Y₂O₃ and BaTiO₃, were missed by 0.4 to 0.6 J/m², and leave those figures nearly as they are. Only 16 of the listed crystals were compared, so the rest are unchecked, as are films of Sb, Bi and compounds.", "properties": {"work of adhesion": {"bar": "missed, with an error in a change of 0.73 J/m² where at most 0.45 was allowed, and 73% of signs right where 80% were needed", "least_change_taken_as_resolved": "0.8 J/m²"}}, "failed": {"a work of adhesion's change between two substrates": "an error in a change of 0.68 J/m², against a bar of 0.45 and 0.60 for predicting no change"}}, "warnings": ["This face is polar, so half of its outermost plane was moved to the slab's other side. A real one may be compensated otherwise."], "caution": "Some of these results are doubtful; see the notes after them.", "work_of_adhesion_J_per_m2": null, "work_to_part_J_per_m2": null, "work_to_part_before_sides_relax_J_per_m2": null, "work_to_part_by_PET_MAD_J_per_m2": null, "given_back_as_sides_relax_J_per_m2": null, "contact_angle_degrees": null, "metal_surface_energy_J_per_m2": 2.86, "ceramic_surface_energy_mean_of_both_faces_J_per_m2": 1.95, "first_layer_above_highest_ceramic_atom_angstrom": null, "first_layer_to_nearest_ceramic_atom": null, "in_the_top_angstrom_of_a_cell_of_the_bare_face": "2 O and 1 Al, for the reconstruction under the film", "area_angstrom2": 82.3, "film_principal_strains": [0.0032, -0.0282], "angle_as_laid_between_film_shortest_in_plane_bond_and_face_shortest_repeat_degrees": 9.7, "k_mesh": [5, 2, 1], "electron_barrier_with_HSE06_edges_eV": null, "ceramic_HSE06_gap_on_its_mesh_eV": 7.38, "barrier_range_over_the_middle_atoms_eV": null, "barrier_definition": "The bulk's HSE06 conduction edge, lined up on the electrostatic potential at the slab's middle atoms, less the slab's r²SCAN+rVV10 Fermi level. The range is the span of those atoms' line-ups. That span is between single sites of a thin, relaxed slab, and isn't the mean's error. In 173 test designs the innermost atoms alone moved the mean by at most about 0.25 eV.", "bulk_HSE06_and_r2SCAN_edges_seconds_on_16_CPUs": 37, "crystals": ["YAlO₃ is indexed in Pnma, with a = 5.310 Å, b = 7.362 Å, c = 5.168 Å, as DFT relaxed it. It started from the Materials Project's entry mp-3792, which PET-MAD relaxed first."], "structure_relaxed_by_PET_MAD": {"cell_angstrom": [[0.0, 5.31, 0.0], [-15.505, 0.0, 0.0], [0.0, 0.0, 34.985]], "elements": ["Al", "Al", "Al", "O", "O", "O", "O", "O", "O", "Y", "Y", "Y", "Y", "Y", "Y", "O", "O", "O", "O", "O", "O", "O", "O", "O", "O", "O", "O", "Al", "Al", "Al", "Al", "Al", "Al", "O", "O", "O", "O", "O", "O", "Y", "Y", "Y", "Y", "Y", "Y", "O", "O", "O", "O", "O", "O", "O", "O", "O", "O", "O", "O", "Al", "Al", "Al", "Al", "Al", "Al", "O", "O", "O", "O", "O", "O", "Y", "Y", "Y", "Y", "Y", "Y", "O", "O", "O", "O", "O", "O", "O", "O", "O", "O", "O", "O", "Al", "Al", "Al", "Al", "Al", "Al", "O", "O", "O", "O", "O", "O", "Y", "Y", "Y", "Y", "Y", "Y", "O", "O", "O", "O", "O", "O", "O", "O", "O", "O", "O", "O", "Al", "Al", "Al", "Ta", "Ta", "Ta", "Ta", "Ta", "Ta", "Ta", "Ta", "Ta", "Ta", "Ta", "Ta", "Ta", "Ta", "Ta", "Ta", "Ta", "Ta", "Ta", "Ta", "Ta", "Ta", "Ta", "Ta", "Ta", "Ta", "Ta", "Ta", "Ta", "Ta", "Ta", "Ta", "Ta", "Ta", "Ta", "Ta", "Ta", "Ta", "Ta", "Ta", "Ta", "Ta", "Ta", "Ta"], "positions_angstrom": [[-7.476, 2.301, 5.73], [-2.308, 2.301, 5.73], [-12.645, 2.301, 5.73], [-7.726, 0.68, 5.5], [-2.558, 0.68, 5.5], [-12.894, 0.68, 5.5], [-6.074, 3.211, 5.828], [-0.906, 3.211, 5.828], [-11.243, 3.211, 5.828], [-7.723, 5.021, 7.372], [-2.554, 5.021, 7.372], [-12.891, 5.021, 7.372], [-5.159, 2.385, 7.584], [-15.496, 2.385, 7.584], [-10.327, 2.385, 7.584], [-9.908, 0.174, 7.537], [-4.74, 0.174, 7.537], [-15.077, 0.174, 7.537], [-8.218, 2.796, 7.29], [-3.049, 2.796, 7.29], [-13.386, 2.796, 7.29], [-6.272, 3.738, 9.005], [-1.104, 3.738, 9.005], [-11.44, 3.738, 9.005], [-6.75, 1.106, 8.958], [-1.581, 1.106, 8.958], [-11.918, 1.106, 8.958], [-7.742, 2.661, 9.37], [-2.574, 2.661, 9.37], [-12.911, 2.661, 9.37], [-10.352, 5.302, 9.292], [-5.183, 5.302, 9.292], [-0.015, 5.302, 9.292], [-8.843, 4.165, 9.636], [-3.675, 4.165, 9.636], [-14.012, 4.165, 9.636], [-9.265, 1.573, 9.689], [-4.096, 1.573, 9.689], [-14.433, 1.573, 9.689], [-10.275, 2.936, 11.189], [-5.107, 2.936, 11.189], [-15.444, 2.936, 11.189], [-7.829, 0.27, 11.145], [-2.66, 0.27, 11.145], [-12.997, 0.27, 11.145], [-7.311, 2.537, 11.182], [-2.142, 2.537, 11.182], [-12.479, 2.537, 11.182], [-5.605, 5.204, 11.152], [-0.437, 5.204, 11.152], [-10.774, 5.204, 11.152], [-9.27, 1.557, 12.687], [-4.102, 1.557, 12.687], [-14.438, 1.557, 12.687], [-8.82, 4.212, 12.687], [-3.651, 4.212, 12.687], [-13.988, 4.212, 12.687], [-10.337, 0.0, 13.01], [-5.168, 0.0, 13.01], [0.0, 0.0, 13.01], [-7.753, 2.655, 13.01], [-2.584, 2.655, 13.01], [-12.921, 2.655, 13.01], [-6.679, 1.108, 13.35], [-1.514, 1.098, 13.351], [-11.849, 1.112, 13.354], [-6.236, 3.756, 13.34], [-1.068, 3.758, 13.356], [-11.409, 3.771, 13.354], [-7.676, 5.041, 14.839], [-2.517, 5.022, 14.866], [-12.862, 5.051, 14.859], [-5.221, 2.363, 14.846], [-0.076, 2.372, 14.864], [-10.412, 2.399, 14.853], [-9.887, 0.14, 14.869], [-4.718, 0.107, 14.869], [-15.051, 0.116, 14.875], [-8.215, 2.793, 14.879], [-3.023, 2.764, 14.896], [-13.356, 2.792, 14.899], [-6.24, 3.755, 16.287], [-1.055, 3.741, 16.388], [-11.38, 3.804, 16.402], [-6.7, 1.077, 16.358], [-1.497, 1.077, 16.325], [-11.856, 1.112, 16.358], [-7.709, 2.695, 16.71], [-2.55, 2.603, 16.763], [-12.906, 2.692, 16.749], [-10.344, 5.366, 16.68], [-5.198, 5.238, 16.702], [-15.538, 5.295, 16.709], [-8.832, 4.289, 17.131], [-3.687, 4.14, 17.146], [-14.0, 4.244, 17.122], [-9.308, 1.626, 17.073], [-4.103, 1.45, 17.107], [-14.459, 1.561, 17.119], [-10.294, 3.048, 18.532], [-5.046, 2.761, 18.624], [-15.463, 2.928, 18.611], [-7.892, 0.475, 18.592], [-2.791, 0.256, 18.739], [-13.06, 0.406, 18.624], [-7.2, 2.526, 18.47], [-2.091, 2.401, 18.542], [-12.373, 2.524, 18.521], [-5.758, 5.102, 18.556], [-0.569, 5.153, 18.608], [-10.788, 5.286, 18.665], [-9.269, 1.792, 20.077], [-4.31, 1.276, 20.293], [-14.639, 1.6, 20.166], [-9.252, 4.514, 20.874], [-3.94, 4.03, 20.156], [-14.029, 4.388, 20.162], [-10.476, 0.529, 20.347], [-5.424, -0.171, 20.309], [-15.589, 0.084, 20.32], [-11.951, 7.342, 22.493], [-10.678, 4.876, 22.643], [-9.17, 7.934, 22.096], [-14.77, 7.073, 22.242], [-13.448, 4.5, 22.114], [-17.556, 6.57, 22.396], [-16.327, 4.078, 22.592], [-20.374, 6.278, 22.513], [-19.085, 9.06, 22.114], [-23.26, 5.505, 22.224], [-21.919, 8.525, 22.562], [-11.33, 8.846, 24.822], [-9.877, 6.508, 24.725], [-8.467, 4.101, 24.692], [-14.135, 8.453, 24.733], [-12.722, 5.991, 24.743], [-16.949, 7.945, 24.78], [-15.521, 5.574, 24.75], [-19.766, 7.579, 24.776], [-18.35, 5.121, 24.71], [-22.591, 6.992, 24.735], [-21.171, 4.644, 24.749], [-12.015, 7.489, 27.155], [-10.606, 5.075, 27.155], [-9.196, 7.971, 27.155], [-14.834, 7.006, 27.155], [-13.425, 4.592, 27.155], [-17.654, 6.523, 27.155], [-16.244, 4.109, 27.155], [-20.473, 6.04, 27.155], [-19.063, 8.937, 27.155], [-23.292, 5.558, 27.155], [-21.882, 8.454, 27.155], [-11.31, 8.937, 29.485], [-9.901, 6.523, 29.485], [-8.491, 4.109, 29.485], [-14.13, 8.454, 29.485], [-12.72, 6.04, 29.485], [-16.949, 7.971, 29.485], [-15.539, 5.558, 29.485], [-19.768, 7.488, 29.485], [-18.358, 5.075, 29.485], [-22.587, 7.006, 29.485], [-21.178, 4.592, 29.485]]}, "structure_relaxed_by_DFT": {"cell_angstrom": [[0.0, 5.31, 0.0], [-15.505, 0.0, 0.0], [0.0, 0.0, 34.985]], "elements": ["Al", "Al", "Al", "O", "O", "O", "O", "O", "O", "Y", "Y", "Y", "Y", "Y", "Y", "O", "O", "O", "O", "O", "O", "O", "O", "O", "O", "O", "O", "Al", "Al", "Al", "Al", "Al", "Al", "O", "O", "O", "O", "O", "O", "Y", "Y", "Y", "Y", "Y", "Y", "O", "O", "O", "O", "O", "O", "O", "O", "O", "O", "O", "O", "Al", "Al", "Al", "Al", "Al", "Al", "O", "O", "O", "O", "O", "O", "Y", "Y", "Y", "Y", "Y", "Y", "O", "O", "O", "O", "O", "O", "O", "O", "O", "O", "O", "O", "Al", "Al", "Al", "Al", "Al", "Al", "O", "O", "O", "O", "O", "O", "Y", "Y", "Y", "Y", "Y", "Y", "O", "O", "O", "O", "O", "O", "O", "O", "O", "O", "O", "O", "Al", "Al", "Al", "Ta", "Ta", "Ta", "Ta", "Ta", "Ta", "Ta", "Ta", "Ta", "Ta", "Ta", "Ta", "Ta", "Ta", "Ta", "Ta", "Ta", "Ta", "Ta", "Ta", "Ta", "Ta", "Ta", "Ta", "Ta", "Ta", "Ta", "Ta", "Ta", "Ta", "Ta", "Ta", "Ta", "Ta", "Ta", "Ta", "Ta", "Ta", "Ta", "Ta", "Ta", "Ta", "Ta", "Ta"], "positions_angstrom": [[-7.476, 2.301, 5.73], [-2.308, 2.301, 5.73], [-12.645, 2.301, 5.73], [-7.726, 0.68, 5.5], [-2.558, 0.68, 5.5], [-12.894, 0.68, 5.5], [-6.074, 3.211, 5.828], [-0.906, 3.211, 5.828], [-11.243, 3.211, 5.828], [-7.723, 5.021, 7.372], [-2.554, 5.021, 7.372], [-12.891, 5.021, 7.372], [-5.159, 2.385, 7.584], [-15.496, 2.385, 7.584], [-10.327, 2.385, 7.584], [-9.908, 0.174, 7.537], [-4.74, 0.174, 7.537], [-15.077, 0.174, 7.537], [-8.218, 2.796, 7.29], [-3.049, 2.796, 7.29], [-13.386, 2.796, 7.29], [-6.272, 3.738, 9.005], [-1.104, 3.738, 9.005], [-11.44, 3.738, 9.005], [-6.75, 1.106, 8.958], [-1.581, 1.106, 8.958], [-11.918, 1.106, 8.958], [-7.742, 2.661, 9.37], [-2.574, 2.661, 9.37], [-12.911, 2.661, 9.37], [-10.352, 5.302, 9.292], [-5.183, 5.302, 9.292], [-0.015, 5.302, 9.292], [-8.843, 4.165, 9.636], [-3.675, 4.165, 9.636], [-14.012, 4.165, 9.636], [-9.265, 1.573, 9.689], [-4.096, 1.573, 9.689], [-14.433, 1.573, 9.689], [-10.275, 2.936, 11.189], [-5.107, 2.936, 11.189], [-15.444, 2.936, 11.189], [-7.829, 0.27, 11.145], [-2.66, 0.27, 11.145], [-12.997, 0.27, 11.145], [-7.311, 2.537, 11.182], [-2.142, 2.537, 11.182], [-12.479, 2.537, 11.182], [-5.605, 5.204, 11.152], [-0.437, 5.204, 11.152], [-10.774, 5.204, 11.152], [-9.27, 1.557, 12.687], [-4.102, 1.557, 12.687], [-14.438, 1.557, 12.687], [-8.82, 4.212, 12.687], [-3.651, 4.212, 12.687], [-13.988, 4.212, 12.687], [-10.337, 0.0, 13.01], [-5.168, 0.0, 13.01], [0.0, 0.0, 13.01], [-7.753, 2.655, 13.01], [-2.584, 2.655, 13.01], [-12.921, 2.655, 13.01], [-6.68, 1.102, 13.331], [-1.516, 1.09, 13.334], [-11.85, 1.107, 13.337], [-6.234, 3.751, 13.324], [-1.065, 3.75, 13.338], [-11.406, 3.767, 13.338], [-7.675, 5.043, 14.832], [-2.52, 5.014, 14.857], [-12.858, 5.049, 14.851], [-5.223, 2.36, 14.839], [-0.069, 2.365, 14.851], [-10.406, 2.402, 14.843], [-9.883, 0.137, 14.852], [-4.719, 0.096, 14.849], [-15.049, 0.103, 14.854], [-8.21, 2.791, 14.862], [-3.019, 2.751, 14.876], [-13.349, 2.782, 14.88], [-6.24, 3.762, 16.272], [-1.058, 3.735, 16.364], [-11.379, 3.815, 16.387], [-6.684, 1.093, 16.323], [-1.486, 1.071, 16.297], [-11.844, 1.118, 16.332], [-7.708, 2.702, 16.697], [-2.546, 2.591, 16.734], [-12.904, 2.684, 16.727], [-10.328, 5.381, 16.66], [-5.201, 5.241, 16.676], [-15.53, 5.285, 16.682], [-8.816, 4.306, 17.103], [-3.686, 4.134, 17.108], [-13.995, 4.234, 17.084], [-9.299, 1.643, 17.044], [-4.093, 1.441, 17.064], [-14.452, 1.546, 17.079], [-10.316, 3.073, 18.493], [-5.035, 2.741, 18.582], [-15.472, 2.902, 18.566], [-7.898, 0.493, 18.586], [-2.768, 0.227, 18.679], [-13.038, 0.383, 18.582], [-7.187, 2.525, 18.452], [-2.094, 2.381, 18.509], [-12.382, 2.513, 18.494], [-5.764, 5.131, 18.519], [-0.564, 5.141, 18.562], [-10.764, 5.316, 18.624], [-9.261, 1.846, 20.034], [-4.252, 1.254, 20.288], [-14.63, 1.572, 20.129], [-9.228, 4.58, 20.838], [-3.953, 4.018, 20.091], [-14.037, 4.355, 20.106], [-10.453, 0.574, 20.295], [-5.401, -0.172, 20.252], [-15.571, 0.05, 20.264], [-11.973, 7.36, 22.399], [-10.733, 4.842, 22.539], [-9.181, 7.938, 22.055], [-14.795, 7.115, 22.178], [-13.509, 4.46, 22.084], [-17.593, 6.629, 22.28], [-16.365, 4.147, 22.528], [-20.378, 6.294, 22.442], [-19.084, 9.06, 22.06], [-23.258, 5.509, 22.203], [-21.887, 8.541, 22.48], [-11.325, 8.855, 24.749], [-9.89, 6.512, 24.666], [-8.472, 4.114, 24.617], [-14.142, 8.473, 24.68], [-12.732, 6.005, 24.66], [-16.948, 7.979, 24.714], [-15.522, 5.591, 24.685], [-19.766, 7.598, 24.714], [-18.349, 5.145, 24.639], [-22.595, 7.01, 24.663], [-21.164, 4.663, 24.683], [-12.011, 7.505, 27.019], [-10.602, 5.091, 27.019], [-9.192, 7.988, 27.019], [-14.83, 7.022, 27.019], [-13.421, 4.608, 27.019], [-17.65, 6.539, 27.019], [-16.24, 4.125, 27.019], [-20.469, 6.056, 27.019], [-19.059, 8.953, 27.019], [-23.288, 5.574, 27.019], [-21.878, 8.47, 27.019], [-11.306, 8.953, 29.349], [-9.897, 6.539, 29.349], [-8.487, 4.125, 29.349], [-14.126, 8.47, 29.349], [-12.716, 6.056, 29.349], [-16.945, 7.987, 29.349], [-15.535, 5.574, 29.349], [-19.764, 7.505, 29.349], [-18.354, 5.091, 29.349], [-22.583, 7.022, 29.349], [-21.174, 4.608, 29.349]]}, "notes_on_the_results": {"warnings": ["The film wasn't laid on the reconstruction whose surface energy is given, but on a costlier one. On the lower one its height, its structure and any barrier could differ a good deal."], "why_null": "Values of work_of_adhesion_J_per_m2, work_to_part_J_per_m2, work_to_part_before_sides_relax_J_per_m2, work_to_part_by_PET_MAD_J_per_m2, given_back_as_sides_relax_J_per_m2, contact_angle_degrees, electron_barrier_with_HSE06_edges_eV, barrier_range_over_the_middle_atoms_eV, first_layer_above_highest_ceramic_atom_angstrom and first_layer_to_nearest_ceramic_atom that aren't known to be sound are left out."}, "run_times": ["search of a film's placings with PET-MAD (164 atoms): 197 s on 16 vCPUs (AMD EPYC).", "r²SCAN+rVV10 relaxation of a slab, 6 runs (44 to 164 atoms): 57 to 2,714 s each on 16 vCPUs (AMD EPYC, Intel Xeon).", "r²SCAN+rVV10 levels of a slab (164 atoms): 291 s on 16 vCPUs (Intel Xeon)."]}